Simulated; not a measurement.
{"subject": "Diffusion of one Cu adatom on Nb(110)", "series": ["Adatoms on Nb(110), in which the adatom changes", "Cu adatoms on metals' bcc (110) faces, in which the substrate's metal changes"], "substrate": "The cell has Nb₆₄ and one adatom, in 11.41 × 11.41 Å at 109°, and is 22.5 Å high. It was cut from the bcc crystal (a = 3.294 Å in r²SCAN+rVV10), with close-packed rows along x, and its lowest 32 atoms are held. The clean slab was relaxed in each semilocal method, also from one random shake, which found nothing lower by over 0.02 eV. No other reconstruction was tried, whatever the real face does.", "method": {"r²SCAN+rVV10": "Plane-wave PAW in the DFT code, with a cutoff of 450 eV (the middle of a smooth one), 3 × 3 k-points centred on Γ, Gaussian smearing of 0.15 eV extrapolated to zero, and a dipole correction. Sites and saddles were run without spin, unless a test of each found a lower magnetic state. Each site and saddle is converged to 0.03 eV/Å on DFT's own forces, and each saddle's DFT curvature along its path is negative or nearly zero, unless a doubt says otherwise. Forces had an SCF tolerance of 1e-6 eV an atom, which is looser than the default. Each energy had the default, and the program's search for lower electronic states.", "PBEsol": "Converged in the same way at its own lattice constant (-0.7%), with a cutoff of 420 eV. Its points began at r²SCAN+rVV10's, and it had no search of its own for other sites or paths.", "RPBE": "Converged in the same way at its own lattice constant (+1.1%), with a cutoff of 420 eV. Its points began at r²SCAN+rVV10's, and it had no search of its own for other sites or paths.", "search": "The learned potential PET-MAD-S v1.6.0 and then PET-OMat-S v1.0.0, corrected to this case's 11 r²SCAN+rVV10 points, proposed the structures. From 6 unlike places it found 1 site and traced 2 paths between sites, and 2 exchanges with one surface atom, of which DFT followed the lowest if it came within about 0.6 eV of the hops. Every energy here is DFT's, but which sites a saddle joins, and the stability of each point in other directions, rest on that corrected potential. An exchange that DFT didn't follow can still end far below the adatom's lowest site.", "left_out": "The energies have no zero-point or thermal part, and no spin–orbit coupling. The cell is neutral, and the surface has no defects but those named."}, "known_errors": ["Against 87 measured barriers on flat faces, mostly of metals, r²SCAN+rVV10's median error is 26% (0.08 eV), more often too high than too low, which misses our mark of 20%. Between cases that share an adatom or a substrate and differ by over 0.1 eV, it has the right order in 169 of 186 pairs, with a mean error of 47% of the mean difference. The measurements have errors too, and those of different laboratories sometimes differ severalfold. On the 67 that all three have, the median errors are 25% in r²SCAN+rVV10, 26% in PBEsol and 19% in RPBE.", "Against 26 measured adsorption energies of metal atoms, nearly all on metals, r²SCAN+rVV10's median error is 26% (0.53 eV; always guessing the measured median gives 15%), and it binds too strongly in 21. That misses our mark of 10%.", "A harder search from other starts, begun on another potential, was made for 24 random cases of this sort. It changed none of 31 barriers by over 0.03 eV, and 2 more had a value in only one of the searches. Rearranged structures are only met by chance, and it met one over 0.1 eV below the usual search's lowest in 1 of those cases. In one its lowest site was 1.6 eV (20%) higher.", "In 15 random cases on flat metals, two more layers with a finer k-mesh and more vacuum changed barriers by a mean of 0.01 eV (2% of their mean size) and at most 0.03 eV, and adsorption energies by a mean of 0.04 eV (1% or less of their mean size) and at most 0.14 eV. In 1 case the larger cell gave no barrier. In one more the two cells' lowest sites were unlike structures, 2.8 eV apart.", "In 11 random cases on flat metals, a wider cell changed barriers by a mean of 0.01 eV (3% of their mean size) and at most 0.07 eV, and adsorption energies by a mean of 0.04 eV (1% of their mean size) and at most 0.11 eV. In one more the two cells' lowest sites were unlike structures, 1.1 eV apart."], "meanings": "An adsorption energy is from the clean slab and the free atom, and is negative where the atom binds. A barrier for hopping is the highest saddle on the lowest route that was found from the adatom's lowest site to a copy of it, less that site's energy. A structure counts as rearranged, and not as a site, if an atom of the slab has left its place, or if the adatom lies over 2 Å below where it would touch the slab from above (by covalent radii).", "energies_eV": {"barrier for hopping, in the easiest direction": {"r²SCAN+rVV10": 0.256, "PBEsol": 0.276, "RPBE": 0.234}, "adsorption energy": {"r²SCAN+rVV10": -3.748, "PBEsol": -3.708, "RPBE": -2.979}}, "agreement_between_methods": ["The barrier for hopping spans 0.042 eV among these 3 methods, or 16% of their mean size.", "The adsorption energy spans 0.769 eV among these 3 methods, or 22% of their mean size.", "They agree on the sign of each energy that more than one of them gives."], "rates_per_second": {"about": "At 25, 100, 250 and 400 °C, for crossing one copy of that saddle from the site that its barrier counts from, by transition-state theory with no tunnelling or recrossing. Every method takes r²SCAN+rVV10's prefactors, which treat the adatom alone, on a held slab, as a quantum harmonic oscillator. The prefactors haven't been checked against measurements, and an error of 0.1 eV in a barrier changes a rate 49-fold at 25 °C and 5.6-fold at 400 °C.", "hopping, in the easiest direction": {"prefactor": "1.1e12, 1.1e12, 1.1e12, 1.1e12 (from vibrations of 1.1, 3.3 and 5.0 THz at the site, and 3.2 and 5.2 THz across the saddle)", "r²SCAN+rVV10": "5.2e7, 3.9e8, 3.8e9, 1.3e10", "PBEsol": "2.4e7, 2.1e8, 2.4e9, 9.5e9", "RPBE": "1.2e8, 7.6e8, 6.2e9, 2.0e10", "fastest_over_slowest": "5.1, 3.7, 2.5, 2.1"}}, "routes_in_r²SCAN+rVV10": {"barrier for hopping, in the easiest direction": "Routes of this height span the whole plane. On the corrected potential one of them has 1 move, of 2.9 Å, and advances by (-2.9, 0.0) Å."}, "sites_and_saddles_in_r²SCAN+rVV10": {"lowest site": {"place": "a long bridge (the lattice's own site)", "nearest_neighbours_A": "2 Nb at 2.57, 2 Nb at 2.95", "height_over_the_clean_slab's_outermost_atom_A": 1.92, "most_displaced_atom_of_the_slab": "Nb, by 0.07 Å", "adatom's_Bader_charge_e": -0.46, "adatom's_Hirshfeld_moment_muB": 0.0, "change_in_the_work_function_eV": -0.16, "atoms_around_the_adatom_A": "Cu 0.00 0.00 0.00; Nb 0.99 1.40 -1.92; Nb -0.99 -1.40 -1.92; Nb -1.87 1.32 -1.87; Nb 1.87 -1.32 -1.87; Nb 0.00 0.00 -4.14"}, "saddle of the hop": {"energy_over_the_lowest_site_eV": 0.256, "place": "a short bridge", "nearest_neighbours_A": "1 Nb at 2.52, 1 Nb at 2.53", "height_over_the_clean_slab's_outermost_atom_A": 1.97, "most_displaced_atom_of_the_slab": "Nb, by 0.11 Å", "adatom's_Bader_charge_e": -0.46, "adatom's_Hirshfeld_moment_muB": 0.0, "change_in_the_work_function_eV": -0.17, "adatom's_rough_share_of_the_motion_along_the_path": 0.97, "atoms_around_the_adatom_A": "Cu 0.00 0.00 0.00; Nb -1.52 0.03 -2.02; Nb 1.52 -0.02 -2.02; Nb -0.47 -2.62 -1.88; Nb 0.47 2.62 -1.88; Nb 2.40 -2.70 -1.95; Nb -2.40 2.70 -1.95"}}, "clean_surface": {"work_function_eV": {"r²SCAN+rVV10": 4.67, "PBEsol": 4.6, "RPBE": 4.35}, "top_layer's_d_band_centre_from_the_Fermi_level_eV": {"r²SCAN+rVV10": {"Nb": 0.98}}}, "free_atom": {"moment_muB": {"r²SCAN+rVV10": 1.0, "PBEsol": 1.0, "RPBE": 1.0}}, "run_times": ["r²SCAN+rVV10 relaxation of a bulk metal in the DFT code (1 atoms): 10 s on 8 vCPUs (AMD EPYC).", "r²SCAN+rVV10 relaxation of a clean slab (64 atoms): 424 s on 16 vCPUs (AMD EPYC).", "search for sites and paths on the learned potential PET-MAD-S v1.6.0 (65 atoms): 247 s on 8 vCPUs (AMD EPYC).", "r²SCAN+rVV10 single points that steer the search in the DFT code, 3 runs (65 atoms): 53 to 270 s each on 16 vCPUs (AMD EPYC, Intel Xeon).", "search for sites and paths on the learned potential PET-OMat-S v1.0.0, corrected to the DFT points so far, 3 runs (65 atoms): 76 to 266 s each on 8 vCPUs (AMD EPYC).", "r²SCAN+rVV10 points that settle a minimum, and its search for lower states, in the DFT code (65 atoms): 721 s on 16 vCPUs (Intel Xeon).", "r²SCAN+rVV10 points that settle a saddle, and its search for lower states, in the DFT code (65 atoms): 954 s on 16 vCPUs (AMD EPYC).", "r²SCAN+rVV10 single point of a clean slab, with the search for lower states, in the DFT code (64 atoms): 1,320 s on 16 vCPUs (Intel Xeon).", "r²SCAN+rVV10 states of a free atom in the DFT code (1 atoms): 31 s on 8 vCPUs (AMD EPYC).", "r²SCAN+rVV10 single points for the adatom's vibrations in the DFT code, 2 runs (65 atoms): 311 to 356 s each on 16 vCPUs (AMD EPYC 9755, Intel Xeon 6975P-C).", "PBEsol relaxation of a bulk metal in the DFT code (1 atoms): 8 s on 8 vCPUs (AMD EPYC).", "PBEsol relaxation of a clean slab, 2 runs (64 atoms): 22 to 318 s each on 16 vCPUs (AMD EPYC).", "PBEsol single point of a clean slab, with the search for lower states, in the DFT code (64 atoms): 333 s on 16 vCPUs (AMD EPYC).", "PBEsol states of a free atom in the DFT code (1 atoms): 11 s on 8 vCPUs (AMD EPYC).", "PBEsol points that settle a minimum, and its search for lower states, in the DFT code (65 atoms): 403 s on 16 vCPUs (AMD EPYC).", "PBEsol points that settle a saddle, and its search for lower states, in the DFT code (65 atoms): 295 s on 16 vCPUs (AMD EPYC).", "RPBE relaxation of a bulk metal in the DFT code (1 atoms): 8 s on 8 vCPUs (AMD EPYC).", "RPBE relaxation of a clean slab, 2 runs (64 atoms): 37 to 348 s each on 16 vCPUs (AMD EPYC).", "RPBE single point of a clean slab, with the search for lower states, in the DFT code (64 atoms): 356 s on 16 vCPUs (AMD EPYC).", "RPBE states of a free atom in the DFT code (1 atoms): 11 s on 8 vCPUs (AMD EPYC).", "RPBE points that settle a minimum, and its search for lower states, in the DFT code (65 atoms): 619 s on 16 vCPUs (Intel Xeon).", "RPBE points that settle a saddle, and its search for lower states, in the DFT code (65 atoms): 466 s on 16 vCPUs (AMD EPYC)."]}